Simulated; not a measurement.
{"formula": "Ba2Sr5Au4", "space_group": "C2/m", "property": "Bader charges", "method": {"name": "r²SCAN, with Bader's analysis of the density", "program": "our DFT code", "known_error": "In our tests on over 100 crystals, our DFT code's and VASP's mean charges of an element differed by 0.01 e in the median, and by about 0.3 e at most, in perchlorates, where our DFT code's match a calculation with all the electrons."}, "notes": ["Sites are numbered by element in the order of the structure's list, and are given only where an element's atoms differ by 0.05 e or more.", "A Bader charge is not an oxidation state: in a salt it's usually smaller, and in an alloy it also counts how the atoms share the space.", "Our own script averages the atoms' charges, and gives any maximum of the density on a bond between two like atoms of a non-metal or metalloid to those atoms.", "Electrons between the atoms, as in an electride, count as an atom's unless the density has a maximum there.", "The values leave out spin–orbit coupling."], "structure": {"cell": {"a": 19.779, "b": 4.487, "c": 11.01, "beta": 123.69}, "sites": [["Ba", "4i", 0.0448, 0, 0.3846], ["Sr", "2a", 0, 0, 0], ["Sr", "4i", 0.2521, 0, 0.3333], ["Sr", "4i", 0.344, 0, 0.048], ["Au", "4i", 0.1599, 0, 0.7514], ["Au", "4i", 0.3877, 0, 0.7495]], "relaxed_in": "r²SCAN", "starting_structure": "a calculated one from the Alexandria database"}, "values": {"mean_charges_e": {"Ba": 0.99, "Sr": 1.19, "Au": -1.98}, "charges_of_unlike_sites_e": {"Sr1": 1.05, "Sr2": 1.27, "Sr3": 1.17}, "mean_basin_volumes_Å3": {"Ba": 35.7, "Sr": 25.6, "Au": 51.8}}, "ground_state": {"method": "r²SCAN", "program": "our DFT code", "energy_above_hull_meV_per_atom": 29, "magnetic_order": "none"}, "run_times": {"this_property": ["Our DFT code, r²SCAN single point with Bader charges (11 atoms, 225 k-points): 20 s on 16 vCPUs (AMD EPYC)."]}}